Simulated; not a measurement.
{"formula": "Cs3TcH8", "space_group": "I-42m", "property": "relaxed structure and formation energy", "method": {"name": "r²SCAN", "program": "dft", "known_error": "On compounds other than oxides and halides in our tests, it missed measured formation enthalpies by 0.06 eV per atom and volumes by 1.6% on average. Its competing phases and elements may have used any of our builds. Put on one zero, their energies agreed within 0.13 meV per atom in nine of ten, but about one magnetic run in fifty ended in another state."}, "notes": ["A learned potential took the relaxation's first steps, and DFT finished it. No distortion of lower symmetry was looked for, except any that an order of spins or orbitals brings, so the crystal may be unstable against one.", "The hull is built from a list of measured and predicted phases of these elements, in the same method. Most of those were relaxed by a learned potential and then loosely by DFT, which in a few left the potential's cell as it was.", "In our tests the cohesive energies of 22 transition metals missed by 0.4 eV per atom on average, and a compound carries its elements' errors in proportion.", "The density takes Tc's mass number as 98.", "The formation energy leaves out zero-point energy, which matters with so much hydrogen.", "A label such as Cs1 counts that element's sites, in the structure's order.", "The formation energy is relative to bcc Cs, hcp Tc and H₂ molecules.", "Our list of phases has no other structure of this formula, so none was compared.", "Technetium has no stable isotope, so this crystal is radioactive.", "The gap in r²SCAN is typically 20 to 30% too narrow, by our tests."], "values": {"formation_energy_eV_per_atom": -0.292, "energy_above_hull_meV_per_atom": 0, "cohesive_energy_eV_per_atom": 2.54, "band_gap_eV": 2.2, "gap_is_direct": true, "least_direct_gap_eV": 2.2, "density_g_per_cm3": 4.1, "volume_Å3_per_atom": 17.03, "magnetic_order": "none", "dimensions_of_bonding": 3, "is_polar": false, "nearest_neighbours_Å": {"Tc–H": 1.68, "Cs–H": 2.95}, "neighbours": {"Cs1": "8 H (4 at 3.08 and 4 at 3.21 Å)", "Cs2": "8 H (4 at 2.95 and 4 at 3.08 Å)", "Tc": "8 H (4 at 1.68 and 4 at 1.73 Å) [TcH₈ triangular dodecahedron]", "H1": "1 Tc at 1.68 Å and 3 Cs (2 at 2.95 and 1 at 3.08 Å)", "H2": "1 Tc at 1.73 Å and 3 Cs (2 at 3.08 and 1 at 3.21 Å)"}, "lowest_mixture_of_other_formulas": [{"formula": "Cs2TcH9", "space_group": "P-62m", "share_of_atoms": 0.714, "formation_energy_eV_per_atom": -0.28, "structure_is_by_analogy": true}, {"formula": "CsH", "space_group": "Fm-3m", "share_of_atoms": 0.262, "formation_energy_eV_per_atom": -0.26, "structure_is_from": "the Materials Project"}, {"formula": "Tc", "share_of_atoms": 0.024}], "energy_above_that_mixture_meV_per_atom": -24}, "structure": {"cell": {"a": 6.885, "c": 8.622}, "sites": [["Cs", "2a", 0, 0, 0], ["Cs", "4d", 0, 0.5, 0.25], ["Tc", "2b", 0, 0, 0.5], ["H", "8i", 0.0987, 0.0987, 0.3396], ["H", "8i", 0.1728, 0.1728, 0.549]], "relaxed_in": "r²SCAN", "before_relaxation": {"source": "a guess, made by putting other elements into another crystal's structure, and relaxing or resizing it with learned potentials", "space_group": "I-42m", "cell": {"a": 6.842, "c": 8.661}, "sites": [["Cs", "2a", 0, 0, 0], ["Cs", "4d", 0, 0.5, 0.25], ["Tc", "2b", 0, 0, 0.5], ["H", "8i", 0.1002, 0.1002, 0.3414], ["H", "8i", 0.1737, 0.1737, 0.5507]]}}, "notes_on_the_results": {"notes": ["The relaxed crystal is itself among the listed phases, one built by analogy with a form of Rb₃TcH₈.", "No moments survive from a start with parallel spins.", "The band gap is direct, at Γ."]}, "run_times": {"relaxation_and_ground_state": ["The learned potential PET-MAD, first guess at the structure, which DFT may not use (12 atoms): 13 s on 4 vCPUs (AMD EPYC).", "r²SCAN single point, 2 runs (12 atoms): 10 s (192 k-points) and 14 s (75 k-points, spin-polarised) on 4 vCPUs (Intel Xeon).", "r²SCAN relaxation (12 atoms, 75 k-points, 4 steps): 11 s on 4 vCPUs (Intel Xeon).", "r²SCAN single point with band energies, 2 runs (12 atoms, 75 k-points): 7 s (bands at 3 k-points) and 12 s (bands at 59 k-points) on 4 vCPUs (Intel Xeon).", "Together these used 4.5 vCPU-minutes."]}}